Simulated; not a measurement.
{"formula": "Na2MoO3(SeO3)", "space_group": "P2_13", "property": "lattice thermal conductivity", "of": {"temperature_K": 300}, "method": {"name": "the phonons' Boltzmann equation with three-phonon, four-phonon and isotope scattering, and wave-like tunnelling between branches, on forces from r²SCAN", "program": "The DFT code, phono3py 4.13 and FourPhonon 1.3, with our own scripts for the force constants", "known_error": "In our test of r²SCAN near 300 K on 7 crystals with such strongly damped phonons, it was typically a factor of 1.4 from the measured value, and mostly too low."}, "notes": ["The conductivity is a mean over directions, for the perfect lattice as it is at 0 K, whether or not that survives to this temperature.", "The force constants were fitted to the forces in 36 randomly displaced supercells, with Born charges found by perturbation theory with r²SCAN.", "The strongest bonds set the cubic forces' share, which says little of a loosely held atom.", "The carriers' medians are weighted by the heat that each mode carries, and that of the free path needn't be the product of the other two. These medians follow whichever modes still carry the heat, so more scattering can raise them.", "Branches are counted from the lowest at each wavevector.", "The phonons' mesh has 125 wavevectors, and a listed mode's share of the heat is that of all its equivalent wavevectors together. The modes nearest Γ also stand for the longer waves that the mesh misses, so their shares, and those of the lowest frequencies, depend on the mesh.", "Tunnelling between branches is in the conductivity, and is left out of the shares of the heat and of the medians.", "An element's sites are numbered in the order in which the structure lists them.", "Wavevectors q are in the reciprocal axes of the conventional cell.", "The remaining notes are on the crystal's structure and ground state.", "In a wide-gap oxide of Ti, V, Nb, Ta, Mo or W, the gap in r²SCAN is typically 0 to 15% below the measured edge of absorption, by our tests."], "caution": "Some of these results are doubtful; see the notes after them.", "values": {"conductivity_W_per_m_K": 1.2, "isotopically_pure_conductivity_W_per_m_K": 1.2, "conductivity_in_100_nm_grains_W_per_m_K": 1.0, "frequency_below_which_heat_is_carried_in_100_nm_grains_cm-1": {"50%": 41, "90%": 114}, "percent_of_heat_by_the_lowest_three_branches_in_100_nm_grains": 76, "lattice_thermal_diffusivity_mm2_per_s": 0.54, "isochoric_heat_capacity_MJ_per_m3_K": 2.2, "heat_carriers": {"median_free_path_nm": 17, "median_speed_km_per_s": 2.6, "median_lifetime_ps": 6.8, "percent_of_heat_capacity_that_carries_half_the_heat": 0.47}, "frequency_below_which_heat_is_carried_cm-1": {"50%": 35, "90%": 96}, "percent_of_heat_by_frequency_cm-1": {"0 to 40": 54, "40 to 60": 26, "60 to 80": 7, "80 to 100": 3, "100 to 120": 2, "120 to 140": 1, "140 to 160": 1, "over 160": 5}, "percent_of_heat_by_branch": {"1": 26, "2": 29, "3": 26, "4": 5, "5": 1, "6": 0, "7 to 120": 13}, "modes_that_carry_the_most_heat": [{"branch": 3, "at": "q = (1/5, 0, 0)", "equivalent_wavevectors": 6, "frequency_cm-1": 35, "speed_km_per_s": 4.1, "lifetime_ps": 12, "percent_of_heat": 14.8}, {"branch": 2, "at": "q = (1/5, 1/5, 0)", "equivalent_wavevectors": 12, "frequency_cm-1": 33, "speed_km_per_s": 2.6, "lifetime_ps": 11, "percent_of_heat": 10.1}, {"branch": 3, "at": "q = (1/5, 1/5, 0)", "equivalent_wavevectors": 12, "frequency_cm-1": 52, "speed_km_per_s": 4.0, "lifetime_ps": 4.5, "percent_of_heat": 9.4}, {"branch": 2, "at": "q = (1/5, 0, 0)", "equivalent_wavevectors": 6, "frequency_cm-1": 23, "speed_km_per_s": 2.8, "lifetime_ps": 14, "percent_of_heat": 8.9}, {"branch": 1, "at": "q = (1/5, 0, 0)", "equivalent_wavevectors": 6, "frequency_cm-1": 23, "speed_km_per_s": 2.8, "lifetime_ps": 14, "percent_of_heat": 8.8}, {"branch": 1, "at": "q = (1/5, 1/5, 0)", "equivalent_wavevectors": 12, "frequency_cm-1": 25, "speed_km_per_s": 2.1, "lifetime_ps": 10, "percent_of_heat": 5.9}, {"branch": 4, "at": "q = (1/5, 1/5, 1/5)", "equivalent_wavevectors": 8, "frequency_cm-1": 63, "speed_km_per_s": 3.3, "lifetime_ps": 3.9, "percent_of_heat": 3.4}, {"branch": 2, "at": "q = (1/5, 1/5, 1/5)", "equivalent_wavevectors": 8, "frequency_cm-1": 35, "speed_km_per_s": 2.4, "lifetime_ps": 6.4, "percent_of_heat": 2.9}], "heat_capacity_weighted_anharmonic_linewidth_percent_of_frequency": 4.7, "cubic_forces_at_classical_thermal_displacements_percent_of_harmonic": 15, "four_phonon_percent_of_heat_carrying_phonons_scattering": 11, "tunnelling_percent_of_conductivity": 32}, "structure": {"cell": {"a": 8.339}, "sites": [["Na", "4a", 0.2523, 0.2523, 0.2523], ["Na", "4a", 0.467, 0.467, 0.467], ["Mo", "4a", 0.008, 0.008, 0.008], ["Se", "4a", 0.6732, 0.6732, 0.6732], ["O", "12b", 0.0046, 0.2558, 0.0999], ["O", "12b", 0.0136, 0.5778, 0.6893]], "relaxed_in": "r²SCAN", "starting_structure": "a measured one from the Crystallography Open Database"}, "ground_state": {"method": "r²SCAN", "program": "dft", "energy_above_hull_meV_per_atom": 0, "magnetic_order": "none"}, "notes_on_the_results": {"notes": ["The conductivity would be 9% higher without four-phonon scattering, and unchanged in the relaxation-time approximation.", "Our own correction for the longest sound waves, which phono3py's mesh samples poorly, gives 16% of the conductivity.", "The grains' walls are taken to scatter every phonon. The conductivity in grains includes 0.38 W/(m K) of tunnelling, which was calculated again with the walls' scattering added to the modes' widths.", "Tunnelling isn't calculated again for the mean values without four-phonon scattering and with one isotope of each element, but is held at 0.38 W/(m K).", "By the fitted force constants, the lowest optical mode at Γ is 78 cm⁻¹, with 45% of its kinetic energy on Mo, 33% on O (26% on O2) and 17% on Se; and the lowest mode of the waves that double the cell, at M, is 49 cm⁻¹, with 34% of its kinetic energy on O (19% on O2 and 15% on O1), 32% on Mo and 25% on Se. A mode can be low because its atoms are heavy, so these shares needn't show which atom is held most loosely.", "At 300 K its phonons are strongly damped. Heat then also shifts their frequencies, which is left out, and can change the value by a third or more.", "A separate calculation of its harmonic spectrum, by frozen waves, found no imaginary mode at its own wavevectors."]}, "run_times": {"this_property": ["Drawing of randomly displaced supercells: 3 s on 4 vCPUs (AMD EPYC).", "r²SCAN single point, 38 runs: from 11 s (120 atoms, 2 k-points) to 46 s (200 atoms, 4 k-points) on 16 vCPUs, summing to 12 min.", "r²SCAN single point, 2 runs (120 atoms, 1 k-point): 28 to 33 s each on 4 vCPUs (AMD EPYC).", "r²SCAN DFPT permittivity and Born charges with their ground state (40 atoms, 3×3×3 k-mesh, further k-points of its own for the field's response): 32 s on 16 vCPUs (AMD EPYC).", "phono3py and FourPhonon, phonon Boltzmann transport with three-phonon scattering and randomly sampled four-phonon processes, after a fit of force constants to given forces (40 atoms, 125 three-phonon q-points): 3.5 min on 16 vCPUs (AMD EPYC).", "Together these used 4.4 vCPU-hours."]}}